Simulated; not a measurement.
{"formula": "TlUTeO6", "space_group": "Imma", "property": "orbital make-up of the electronic states", "method": {"name": "r²SCAN, with Löwdin's projections of the states", "program": "our DFT code", "known_error": "In our tests on 61 crystals, our DFT code and VASP agreed within 0.05 eV on a centre and 1 point on a share nine times in ten, but another choice of orbitals often changes a share by 10 to 60% of itself, and typically moves a centre by 0.1 eV, or by 0.3 for an early metal's d and 0.7 for a metal's p."}, "notes": ["Our DFT code projects the states on free atoms' orbitals, made orthogonal by Löwdin's method, and our own script averages over energy, so counts and shares are approximate.", "A shell's centre is the mean energy of the middle 80% of its filled states, over all its element's atoms, and its marks are the means around their 10% and 90% points. Its count includes its share of the bonds, so a formally empty shell has one too.", "What a shell has below the lowest energy that is counted, as in the 2s bands of N, O and F, is left out, so its count can be short.", "Energies are from the valence-band top, and states are counted down to −12 eV, or −17 for Tl 6s and Te 5s. A shell may have gaps between its marks, so its centre is a mean and needn't be a level. Weight in a distant band can pull a mark far out, and the centre too.", "In reality the 5f states of U are much changed by spin–orbit coupling and by correlation, which are left out, so their figures are only a rough guide.", "The shares of the highest filled and the lowest empty state are means over any states that are degenerate with them. Those within 0.3 eV can differ, since a flatter band nearby can outweigh that state.", "The rest of the states lies in shells that aren't named, such as most elements' outer s, or in no orbital, as between the atoms. Most metals' empty p shells aren't projected on, so their neighbours' counts and shares take in part of that weight.", "The d shell of U is wide enough to take in part of the neighbours' states, so its weight in the filled states can be too high.", "These states are calculated without spin–orbit coupling, which would split Te 5p and Tl 6p.", "The remaining notes are on the crystal's structure and ground state.", "A partly filled 5f shell has several states in r²SCAN, and a calculation can end in one that is up to 0.1 eV per atom above the lowest, with another gap and another ranking of the magnetic orders.", "The ground state's moments on uranium are the spins alone, without the orbital moments that spin–orbit coupling brings. The real moments on uranium, and their order, may be quite different, or they may vanish.", "r²SCAN puts the filled 5f levels of uranium too high and the empty ones too low, so the real gap may be much wider than r²SCAN's, as it was by 1.5 to 2 eV in our tests of three dioxides.", "With spin–orbit coupling a gap in r²SCAN is usually too narrow, so it needn't be nearer the real one than the gap without.", "r²SCAN can choose the wrong magnetic order, or give one to a crystal that really has none."], "values": {"filled_shells": {"Tl 6s": {"electrons_per_atom": 1.9, "centre_eV": -4.81, "lower_mark_eV": -6.1, "upper_mark_eV": -3.1}, "Tl 6p": {"electrons_per_atom": 0.4, "centre_eV": -4.2, "lower_mark_eV": -6.0, "upper_mark_eV": -3.0}, "U 6d": {"electrons_per_atom": 1.6, "centre_eV": -4.81, "lower_mark_eV": -7.2, "upper_mark_eV": -3.1}, "U 5f": {"electrons_per_atom": 2.6, "centre_eV": -2.07, "lower_mark_eV": -4.6, "upper_mark_eV": 0.0}, "Te 5s": {"electrons_per_atom": 0.6, "centre_eV": -11.03, "lower_mark_eV": -12.0, "upper_mark_eV": -8.1}, "Te 5p": {"electrons_per_atom": 1.2, "centre_eV": -7.11, "lower_mark_eV": -9.3, "upper_mark_eV": -5.1}, "O 2p": {"electrons_per_atom": 4.8, "centre_eV": -3.89, "lower_mark_eV": -6.9, "upper_mark_eV": -2.3}}, "shares_within_0.3_eV_of_the_valence_band_top_percent": {"U 5f": 99}, "shares_within_0.3_eV_of_the_conduction_band_bottom_percent": {"U 5f": 55, "O 2p": 17, "Te 5s": 17, "U 6d": 2, "Tl 6p": 1, "the rest": 8}, "shares_of_the_highest_filled_state_percent": {"U 5f": 99}, "shares_of_the_lowest_empty_state_percent": {"U 5f": 63, "Te 5s": 15, "O 2p": 14, "the rest": 8}}, "structure": {"cell": {"a": 7.381, "b": 7.855, "c": 10.816}, "sites": [["Tl", "4e", 0, 0.25, 0.5631], ["U", "4a", 0, 0, 0], ["Te", "4c", 0.25, 0.25, 0.25], ["O", "4e", 0, 0.25, 0.3092], ["O", "4e", 0, 0.25, 0.9323], ["O", "16j", 0.2071, 0.078, 0.1292]], "relaxed_in": "r²SCAN", "starting_structure": "a calculated one from the Alexandria database"}, "ground_state": {"method": "r²SCAN", "program": "our DFT code", "energy_above_hull_meV_per_atom": 31, "magnetic_order": "antiferromagnetic"}, "run_times": {"this_property": ["Our DFT code, r²SCAN single point with density of states (18 atoms, 5×5×5 k-mesh, 9×9×9 k-mesh for the density of states, spin-polarised): 2.6 min on 16 vCPUs (Intel Xeon)."]}}